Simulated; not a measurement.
{"material": "amorphous Ge₃₇Sb₁₄Te₄₉", "family": "selector and phase-change alloys", "design": {"base": "Te", "second": "Sb", "second_percent": 14, "third": "Ge", "third_percent": 37, "fourth": null, "fourth_percent": 0}, "nominal_atomic_percent": {"Ge": 37.0, "Sb": 14.0, "Te": 49.0}, "method": "One cell of this glass, which learned potentials quenched from the melt and DFT then relaxed. One cell's values scatter about the glass's. The melts were cooled under a load, which was chosen to bring six trial glasses near their measured densities. So fast a quench leaves more disorder than a real glass has, and the composition may really crystallise or unmix. VASP then calculated the cells in r²SCAN+rVV10 at one k-point, without spin. A cell counts as relaxed if no force is over 0.15 eV/Å. A learned potential proposes how the ions follow a strain or a field, and directions in which it slides are pinned. That can leave one cell's modulus a fifth too high. The moduli are Voigt's averages, an upper bound. Neighbours are counted within 0.4 Å of the sum of their covalent radii but not across four-membered rings, and their means are over the atoms. The mean bond length averages each kind of bond's median. The formation energy is from the elements' crystals and molecules, whose runs had their own cutoff and k-meshes, with no correction. The electrons' responses are plain r²SCAN's. The spectrum is of independent electrons on a finer mesh, with the empty bands raised by HSE06's shift. Tauc's line is fitted where α is 100,000 to 400,000 per cm. The index is at 1550 nm, from that spectrum alone. The index leaves out the defects' absorption, below the Tauc gap or under 0.25 eV in r²SCAN. A nearly gapless cell's index can be a fifth from the others'.", "check_against_measurements": {"summary": "Against measurements on chalcogenide films and glasses, this method's mean error, and its root-mean-square error in a change, were: density 3% low and 4% (32 cases, and 1 with no value); Young's modulus 14% low and 20% (32 cases); index 7% high and 11% (18 cases); dielectric constant κ 4% high and 24% (8 cases, and 2 with no value); Tauc gap 22% low and 29% (27 cases). Over amorphous materials of all sorts, they were 1% high and 2% for 50 bond lengths, and 1% high and 13% for 53 coordination numbers. Between like materials the Tauc gap did no better than predicting no change. There were too few cases to judge dielectric constant κ. No formation energy or thermal conductivity was compared.", "properties": {"density": {"bar": "met", "least_change_taken_as_resolved": "10%"}, "Young's modulus": {"bar": "missed, with an error in a change of 20%, against a bar of 13% and 44% for predicting no change", "least_change_taken_as_resolved": "22%"}, "refractive index": {"bar": "missed, with an error in a change of 11%, against a bar of 3.5% and 22% for predicting no change", "least_change_taken_as_resolved": "13%"}, "mean bond length": {"bar": "missed, with an error in a change of 2.7% among films, against a bar of 2% and 22% for predicting no change", "least_change_taken_as_resolved": "4%"}, "mean coordination number": {"bar": "missed, with an error in a change of 13% (15% among films), against a bar of 10% and 69% for predicting no change", "least_change_taken_as_resolved": "17%"}}, "failed": {"Tauc gap, between like materials": "an error in a change of 29%, against a bar of 9% and 24% for predicting no change"}}, "atoms_in_the_cell": {"Ge": 37, "Sb": 14, "Te": 49}, "density_g_per_cm3": 5.445, "youngs_modulus_gpa": 22.363, "mean_coordination": 2.88, "mean_bond_length_angstrom": 2.71, "formation_energy_ev_per_atom": 0.067, "bulk_modulus_gpa": 17.627, "shear_modulus_gpa": 8.677, "failures": [], "structure_from_the_learned_potential": {"cubic_cell_side_angstrom": 14.805, "positions_angstrom": {"Ge": [[6.047, 2.203, 8.798], [1.326, 5.49, 9.561], [4.859, 1.407, 12.692], [3.618, 8.504, 2.666], [10.202, 14.521, 10.3], [3.908, 5.162, 3.807], [5.032, 5.329, 11.367], [6.323, 7.886, 8.571], [5.431, 9.811, 9.736], [14.092, 4.279, 14.565], [9.402, 7.698, 3.509], [8.189, 2.01, 3.197], [4.044, 1.956, 2.826], [4.589, 13.382, 9.274], [4.761, 13.005, 0.816], [12.188, 2.454, 5.046], [1.058, 0.807, 3.061], [11.924, 0.512, 12.984], [4.725, 14.339, 2.91], [2.709, 6.382, 14.735], [0.471, 11.897, 1.975], [5.098, 12.779, 11.671], [11.448, 14.0, 8.221], [9.515, 5.234, 7.117], [14.589, 12.399, 10.35], [7.817, 8.849, 6.829], [7.773, 14.057, 10.834], [8.265, 7.52, 10.314], [0.061, 7.149, 2.638], [5.773, 14.129, 13.672], [7.067, 1.065, 5.192], [7.141, 8.319, 4.495], [5.623, 11.508, 8.006], [10.579, 8.548, 14.573], [2.368, 12.888, 0.219], [10.83, 1.538, 0.241], [12.967, 9.102, 2.593]], "Sb": [[3.824, 7.82, 7.362], [3.712, 0.975, 8.404], [12.656, 7.064, 11.549], [14.301, 5.144, 6.345], [6.803, 10.731, 11.751], [5.92, 4.89, 8.83], [0.894, 2.871, 12.839], [4.752, 9.502, 13.359], [0.187, 13.686, 6.436], [2.805, 9.387, 9.75], [10.547, 11.11, 0.636], [10.653, 5.027, 1.448], [5.401, 10.27, 3.709], [12.794, 12.683, 4.789]], "Te": [[8.598, 7.233, 0.931], [12.813, 2.776, 1.526], [6.197, 10.696, 0.699], [2.831, 11.66, 12.64], [3.027, 4.542, 7.842], [13.357, 10.63, 0.266], [6.599, 13.408, 4.479], [14.469, 0.38, 13.343], [2.766, 6.743, 11.395], [4.836, 2.306, 5.447], [4.914, 6.455, 1.592], [10.232, 7.9, 7.123], [11.978, 3.843, 7.448], [8.33, 13.999, 13.461], [14.558, 7.187, 8.324], [6.315, 2.599, 1.511], [7.112, 1.849, 11.155], [14.727, 8.857, 11.633], [2.01, 9.027, 0.683], [11.131, 2.052, 11.053], [9.774, 0.149, 2.21], [10.896, 0.137, 5.797], [2.096, 7.274, 4.498], [14.355, 3.838, 10.546], [2.431, 13.368, 3.883], [12.828, 6.365, 4.292], [1.122, 4.827, 1.621], [14.051, 10.941, 8.093], [2.75, 0.712, 0.052], [10.359, 10.264, 3.355], [8.066, 11.469, 7.14], [11.325, 11.387, 7.99], [10.337, 8.823, 11.936], [12.73, 6.659, 14.419], [5.981, 6.082, 5.294], [14.613, 10.339, 4.32], [13.617, 14.034, 2.405], [13.883, 14.709, 8.91], [3.923, 10.508, 6.218], [9.342, 3.513, 14.275], [0.124, 1.623, 5.546], [2.232, 12.214, 8.875], [2.827, 0.849, 11.127], [9.469, 4.126, 3.955], [8.869, 4.97, 9.816], [11.518, 12.916, 11.971], [6.789, 6.894, 12.495], [4.618, 3.866, 13.538], [8.164, 1.318, 7.54]]}}, "structure_relaxed_by_dft": {"cubic_cell_side_angstrom": 14.807, "positions_angstrom": {"Ge": [[5.916, 2.136, 8.805], [1.362, 5.368, 9.561], [4.854, 1.397, 12.652], [3.601, 8.517, 2.844], [10.062, 14.427, 10.283], [4.543, 4.827, 3.275], [5.076, 5.267, 11.187], [6.251, 7.803, 8.519], [5.514, 9.745, 9.757], [14.155, 4.303, 14.437], [9.505, 7.786, 3.473], [8.149, 2.266, 3.237], [3.942, 1.9, 2.66], [4.506, 13.285, 9.365], [4.674, 12.935, 0.812], [12.234, 2.392, 5.064], [1.017, 0.924, 3.308], [11.878, 0.416, 12.933], [4.703, 14.334, 2.829], [2.594, 6.739, 14.695], [0.575, 12.011, 2.318], [5.24, 12.736, 11.709], [11.327, 13.942, 8.214], [9.563, 5.162, 7.014], [14.324, 12.173, 10.629], [7.84, 8.727, 6.823], [7.677, 14.032, 10.981], [8.258, 7.449, 10.183], [0.101, 7.193, 2.673], [5.743, 14.155, 13.749], [6.975, 1.18, 5.167], [7.213, 8.244, 4.478], [5.631, 11.472, 8.031], [10.701, 8.6, 14.484], [2.269, 12.779, 0.155], [10.894, 1.596, 0.198], [12.915, 9.19, 2.577]], "Sb": [[3.727, 7.908, 7.37], [3.606, 0.796, 8.392], [12.875, 7.328, 11.535], [14.347, 5.13, 6.349], [6.971, 10.689, 11.75], [5.843, 4.81, 8.576], [0.956, 2.689, 12.766], [5.008, 9.484, 13.508], [0.058, 13.52, 6.633], [2.852, 9.376, 9.778], [10.596, 11.164, 0.598], [10.781, 5.127, 1.382], [5.452, 10.234, 3.858], [12.67, 12.656, 4.888]], "Te": [[8.711, 7.314, 0.845], [12.896, 2.835, 1.489], [6.339, 10.846, 0.837], [3.024, 11.45, 12.633], [2.967, 4.243, 7.868], [13.411, 10.922, 0.41], [6.633, 13.511, 4.367], [14.399, 0.25, 13.352], [2.863, 6.739, 11.282], [4.691, 2.362, 5.341], [4.944, 6.797, 1.347], [10.31, 7.81, 7.029], [12.002, 3.817, 7.439], [8.309, 14.021, 13.573], [14.66, 7.147, 8.326], [6.242, 3.073, 1.629], [7.103, 1.871, 11.132], [14.791, 9.269, 11.862], [2.025, 9.283, 0.911], [11.001, 1.971, 11.037], [9.644, 0.356, 2.176], [10.819, 0.155, 5.824], [2.132, 7.038, 4.457], [14.337, 3.774, 10.534], [2.48, 13.524, 4.108], [12.877, 6.351, 4.322], [1.162, 4.939, 1.506], [13.889, 10.824, 8.291], [2.628, 0.689, 0.046], [10.289, 10.414, 3.321], [8.014, 11.38, 6.95], [11.156, 11.298, 7.995], [10.432, 8.852, 11.852], [12.91, 6.851, 14.431], [6.205, 5.915, 5.113], [14.518, 10.319, 4.446], [13.614, 14.158, 2.642], [13.716, 14.629, 8.998], [3.785, 10.533, 6.271], [9.565, 3.66, 14.119], [0.092, 1.523, 5.807], [2.129, 12.221, 9.024], [2.778, 0.674, 11.129], [9.625, 4.286, 3.924], [8.867, 4.904, 9.669], [11.401, 12.763, 11.969], [6.876, 6.676, 12.409], [4.238, 3.862, 13.31], [8.069, 1.323, 7.537]]}}, "run_times": ["melt and quench on a learned NEP in LAMMPS, and an anneal on PET-MAD-S 1.6, 6 runs (100 atoms): 1,048 to 1,303 s each on 4 vCPUs (AMD EPYC).", "r²SCAN+rVV10 relaxation in VASP, 6 runs (100 atoms): 681 to 1,806 s each on 16 vCPUs (AMD EPYC, Intel Xeon).", "r²SCAN response to a field in VASP, with no result, 3 runs: 138 to 4,978 s each on 16 vCPUs (AMD EPYC).", "r²SCAN+rVV10 elastic constants in VASP, 6 runs (100 atoms): 1,030 to 5,155 s each on 16 vCPUs (AMD EPYC).", "HSE06 levels in VASP, 4 runs (100 atoms): 179 to 328 s each on 16 vCPUs (AMD EPYC, Intel Xeon).", "r²SCAN optical spectrum in VASP, 4 runs (100 atoms): 511 to 1,042 s each on 16 vCPUs (AMD EPYC, Intel Xeon).", "r²SCAN response to a field in VASP (100 atoms): 3,881 s on 16 vCPUs (AMD EPYC).", "r²SCAN+rVV10 force constants in VASP (100 atoms): 538 s on 16 vCPUs (Intel Xeon)."]}